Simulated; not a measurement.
{"formula": "KCu3Te2", "space_group": "C2/m", "property": "point defect", "of": {"defect": "Cu vacancy", "site": ["Cu", "4i", 0.0863, 0, 0.4147]}, "method": {"name": "r²SCAN supercell at one k-point, searched from several starting structures in PBEsol, corrected for its size, and set against HSE06's band edges", "program": "VASP 6.6.1, with our DFT code for the band edges and the permittivity, and pydefect 0.10.1 for the correction", "known_error": "This sort of defect wasn't checked systematically, but donors' levels deeper than 0.1 eV were 0.4 eV from measured ones on average, and anion vacancies' 0.6 eV; formation energies were 0.5 eV off for Schottky and Frenkel pairs, nearly all in halides, and a like calculation of neutral oxygen vacancies was 0.8 eV off."}, "notes": ["The remaining notes are on the crystal's structure and ground state.", "r²SCAN puts Cu's and Ag's filled d levels too high, so such a compound's gap is typically 0.6 to 1.1 eV too narrow, and can close."], "caution": "Some of these results are doubtful; see the notes after them.", "values": {"host_band_gap_eV": 1.36, "stable_charges": [0, -1], "transition_levels": [{"charges": "0/-1", "above_valence_band_eV": 0.03, "below_conduction_band_eV": 1.33, "kind": "shallow acceptor"}], "formation_energy_with_fermi_level_at_valence_band_top_eV": {"0": 0.16, "-1": 0.19}, "formation_energy_with_fermi_level_in_mid_gap_eV": -0.49, "growth_for_these_energies": {"favours_the_defect": "most", "chemical_potentials_from_elements_at_0_K_eV": {"Cu": 0.0}, "in_equilibrium_with": ["the phases into which the crystal would decompose, in its place", "elemental Cu"]}}, "structure": {"cell": {"a": 16.455, "b": 4.233, "c": 8.694, "beta": 111.02}, "sites": [["K", "4i", 0.1312, 0, 0.0438], ["Cu", "4i", 0.0863, 0, 0.4147], ["Cu", "4i", 0.3004, 0, 0.5227], ["Cu", "4i", 0.4173, 0, 0.4094], ["Te", "4i", 0.2034, 0, 0.6993], ["Te", "4i", 0.4782, 0, 0.7513]], "relaxed_in": "r²SCAN", "starting_structure": "a measured one from the Crystallography Open Database"}, "ground_state": {"method": "r²SCAN", "program": "our DFT code", "energy_above_hull_meV_per_atom": 20, "magnetic_order": "none"}, "notes_on_the_results": {"notes": ["Charges from +1 to −1 were calculated, in a supercell of 48 atoms whose images lie 9.8 Å apart. There, at one mean-value k-point, away from Γ, VASP relaxed 14 defect structures with PBEsol, and then, with r²SCAN, the best at each charge that the defect held. A relaxation stops, often at its first step in the second functional, once it is predicted to gain under 4 meV more in the first or 8 meV in the second, and that gain is counted. One that runs out of steps may have up to 50 meV left. The size correction (after Kumagai and Oba) uses a static permittivity taken as 10 to 20 by axis. In our DFT code's perturbation theory with r²SCAN a polar vibration is too near zero in frequency to fix the permittivity, and that vibration is taken as real and very soft. Of three sites it is on the one that is lowest at a charge of −1, by 0.00 and 0.03 eV in PBEsol. Its other charges were started only there, and on another site its levels may differ.", "Aligned by the mean electrostatic potential, HSE06's valence-band top lies 0.41 eV below r²SCAN's, and its conduction-band bottom 0.07 eV above r²SCAN's, whose gap is 0.88 eV with the supercell's settings. These values leave out spin–orbit coupling, which narrows the ground state's gap by 0.06 eV. Unless it is said below, a deep level stays put while those edges move, so its depth changes by that edge's shift.", "The level (0/−1) is shallow: no deeper state of its hole was found by a search that began in PBEsol, and a hydrogen-like model with a calculated band mass of 0.4 free-electron masses binds it by roughly 0.031 eV.", "At a charge of −1, its 3 nearest Te (at first 2.53 to 2.57 Å away) move about 0.05 Å inwards, and its 4 nearest Cu (at first 2.62 to 2.74 Å away) move by up to 0.6 Å inwards.", "These energies put the crystal 20 meV per atom above its competing phases of other formulas, which is within the functional's error, so it is taken as level with them, which narrows the chemical potentials' range or fixes them.", "With the Fermi level less than 1.17 eV below the conduction-band bottom its energy is below zero, so it would form until it had pushed the Fermi level back."]}, "run_times": {"this_property": ["Our DFT code, r²SCAN single point (12 atoms, 36 k-points): 8 s on 4 vCPUs (Intel Xeon 6975P-C).", "Our DFT code, HSE06 single point with band energies (12 atoms, 60 k-points, bands at 3 k-points): 1.7 min on 16 vCPUs (AMD EPYC 9R45).", "Our DFT code, HSE06 single point (12 atoms, 60 k-points): 71 s on 16 vCPUs (AMD EPYC 9R45).", "Our DFT code, r²SCAN single point with band energies (12 atoms, 80 k-points, bands at 4 k-points): 5 s on 16 vCPUs (Intel Xeon).", "Our DFT code, r²SCAN DFPT Γ-point phonons, permittivity and Born charges with their ground state (12 atoms, 96 k-points, further k-points of its own for the field's response): 2.1 min on 16 vCPUs (Intel Xeon).", "pydefect, finite-size charge corrections, 13 runs: 2 to 3 s each on 4 vCPUs (AMD EPYC), summing to 33 s.", "Its runs, timed or not, include those on the perfect crystal, and any on an element, but not those behind its hull of competing phases."]}}